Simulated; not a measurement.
{"reaction": "[Sn(C₆H₆O₇)(OH)₂(H₂O)₂] + 2 e⁻ ⇌ [Sn(C₆H₄O₇)(H₂O)]²⁻ + 3 H₂O", "what": "Reduction of Sn(IV) with 1 × citrate, at a net charge of 0, to Sn(II), with no proton", "ligand": {"name": "citrate", "as_a_neutral_molecule": "C₆H₈O₇", "SMILES_without_its_movable_protons,_and_with_its_donors_numbered": "[O-:1]C(CC([O-:4])=[O:5])(CC([O-:6])=[O:7])C([O-:2])=[O:3]"}, "about": "An equilibrium in water at 25 °C and infinite dilution, of the sort that decides what wet etches, cleans and polishes dissolve and keep in solution. A complex here has one central atom, and is given in its lowest form found, with whatever number of bound waters that has. Ions and ligands are crossed to fill series, so many of these species would really precipitate, polymerise or react further, or form too slowly to be seen, and none of that is considered.", "series": ["Reduction of M(IV) with 1 × citrate, at a net charge of 0, to M(II), with no proton", "Reduction of Sn(IV) with 1 × L, at a net charge of 0, to Sn(II), with no proton", "Reduction of Sn(IV) with n × citrate, at a net charge of 0, to Sn(II), with no proton", "Reduction of Sn(IV) with 1 × citrate, at a net charge of q, to Sn(II), with no proton"], "method": {"solvent": "There are two models of the water, both inside a continuum. The fuller one gives each solute 12 explicit outer waters, beyond any that are bound to its centre. The other has no outer waters. The continuum has no hydrogen bonds, and hydrates small or highly charged ions too weakly, so without outer waters a reaction that neutralises charge is often too favourable by many powers of ten.", "structures": "The learned potential OrbMol-v2, with a cheap continuum and corrections from DFT, searched the number of bound waters, the donors, the protons' places, the shape and the conformation. The lowest forms were then relaxed in B3LYP-D4 by PySCF, in C-PCM water with SMD's radii, with def2-SVP on H to F, def2-TZVP on heavier atoms (less the main groups' f functions), and diffuse functions on N, chalcogens and halogens. They were ranked by their free energy in ωB97M-V, the main method, less 8 kJ/mol for each bound water, which is our estimate of its gain from outer waters. The lowest was given outer waters, as were any close second and any likely form with one or two more bound waters, which may last only among outer ones. The lowest of those was then taken, by that method and the potential's vibrations, or by DFT's own where those were in doubt. It's used in every method. The model with no outer waters uses the form from which that cluster was begun, which needn't be its own lowest. Except under its clusters, a species is described below as it is with no outer waters.", "outer_waters": "The learned potential searched about 250 arrangements of the outer waters on that form, and B3LYP-D4 relaxed the whole of the likeliest cluster in which the solute keeps its protons and ligands. Its vibrations are from one-sided differences of DFT's forces, less the potential's estimate of their anharmonic error. A solute X has the chemical potential of X(H₂O)₁₂, less that of (H₂O)₁₂ at a twelfth of the liquid's concentration. One minimum so stands for the liquid's many arrangements. Bound waters may come off as it relaxes, which leaves more than 12 outer ones, and those further ones are subtracted at water's own chemical potential. The solute's conformation isn't searched again among the waters, so it may keep an inner hydrogen bond that they would really open. A free ligand, or an ion with only water's ligands, usually has the mean of two or three independent searches. Any CCSD(T) value with outer waters is ωB97M-V's, plus what CCSD(T) changes in the reaction without them, in which each proton is for this counted as H₃O⁺ less H₂O. There is none if a species has another form among the waters.", "free_energies": "All methods share the terms for nuclear motion: a rigid rotor with B3LYP-D4's unscaled harmonic vibrations, from differences of its forces, with Grimme's free-rotor entropy for modes under about 100 cm⁻¹. Small imaginary wavenumbers, which waters' nearly free turns often give, count as real. The terms include the spin's multiplicity and the symmetry number, which for a complex and its clusters is that of its donors on the nearest ideal polyhedron, halved if it's chiral and its ligand isn't. A linear complex has the whole molecule's, if that is larger. Other forms, conformers and orbital degeneracy aren't counted. Solutes are at 1 mol/L, and water is the pure liquid.", "further_searches": "DFT also relaxed a form of [Sn(C₆H₄O₇)(H₂O)]²⁻ that was taken from a like ion or from a second search, and compared it with outer waters.", "energies": "Final energies are single points by PySCF, in the def2-TZVPD basis with density fitting, in SMD's continuum of water at 25 °C, with SMD18's radii for Br and I and at least 2 Å for each metal. Elements past Kr have def2's scalar-relativistic core potentials, and there is no other relativity, no spin–orbit coupling and no counterpoise correction. The second continuum is C-PCM, with 1.2 times the van der Waals radii (1.32 Å for H, and at least 2.4 Å for metals) and no surface tensions. The values in a vacuum are on the same structures. There most ions with two or more negative charges don't bind their last electrons, which only the basis holds in. ωB97M-V was repeated in def2-QZVPPD, as a check of the basis. Psi4 repeated ωB97M-V as a second code, with PCMSolver's IEF-PCM on the same spheres, in the median of five tilings. It began from PySCF's orbitals in a small basis, and took from PySCF SMD's surface tensions and any core potentials' integrals.", "water": "With outer waters, a water molecule's chemical potential is the step from (H₂O)₁₂ to (H₂O)₁₃, by the means of about 16 searches of each. Without them, it's that of one molecule in the continuum, at 55.34 mol/L.", "protons": "With outer waters, the proton's chemical potential is calculated, as the step from (H₂O)₁₂ to H⁺(H₂O)₁₂. Without them it isn't calculated: its hydration free energy is −1112.5 kJ/mol, which Tissandier and colleagues derived from measurements (as given by Kelly, Cramer and Truhlar, J. Phys. Chem. B 111, 408).", "electrons": "The electron is at the standard hydrogen electrode, with H₂ gas at 1 bar calculated in the same method.", "properties": "Charges, spins and Wiberg's bond orders are of ωB97M-V's orbitals in SMD, in intrinsic atomic orbitals that are built on the free atoms' Hartree–Fock orbitals. The frontier levels are that calculation's too, where the lowest empty one is often a diffuse state, and the dipole is about the centre of mass.", "tests": "Of 464 species that were searched again with twice the starts, 13 came out over 14 kJ/mol lower with outer waters, which is 2.5 powers of ten in a constant, and 13 as much higher. The largest fall was 25 kJ/mol. Of 925 searches of outer waters on ions that had several, 1 ended over 25 kJ/mol above their middle one, or the lower of two. Such a stray is left out, but wouldn't be noticed in a complex with a ligand, which nearly always has only one. In 189 reactions with no outer waters, ωB97M-V/def2-QZVPPD was 2.9 kJ/mol from the main method on average (4.2% of their free energies' mean size). In 189 reactions with no outer waters, ωB97M-V by Psi4 was 0.9 kJ/mol from the main method on average (1.3% of their free energies' mean size).", "runs": "The runs below include those on rival forms, whose warnings needn't apply to the forms that are used."}, "results": [{"model": "with 12 outer waters", "equation": "[Sn(C₆H₆O₇)(OH)₂(H₂O)₂] + 2 e⁻ ⇌ [Sn(C₆H₄O₇)(H₂O)]²⁻ + 3 H₂O", "known_error": "Against 76 potentials that were measured, or follow from measured constants, ωB97M-V's values with 12 outer waters were 0.20 V off on average (34% of their mean size), with a mean error of +0.12. The other methods' average misses were: PBE0-D3(BJ) 0.19, r²SCAN-D4 0.31, CCSD(T) 0.08 (on 12). Between like-charged cases that differ only in the ion or the ligand, the 104 changes were off by 35% of their measured mean size, and 96% of the 83 of 0.2 V or more had the right sign. Within one oxidation state, the 46 changes were off by 14% of their measured mean size, and 100% of the 35 of 0.2 V or more had the right sign. The check of ωB97M-V, whose marks were 0.3 V, 50% and 85%, was passed. For the 2 with this case's charges, the mean error was −0.18. For the 4 with this ion, the mean error was −0.08. Too few have this ligand to give an error for those.", "scatter": "Independent searches of one solute's outer waters scatter by about 6 kJ/mol, which here is a standard deviation of about 0.04 in the value.", "standard potential against the hydrogen electrode, in V": {"ωB97M-V": -0.01, "PBE0-D3(BJ)": 0.09, "r²SCAN-D4": -0.05}, "agreement": "The 3 methods differ in sign, and span 0.14. They share the structures and the model of the water, whose errors aren't in that spread."}, {"model": "with no outer waters", "equation": "[Sn(C₆H₆O₇)(OH)₂(H₂O)₂] + 2 e⁻ ⇌ [Sn(C₆H₄O₇)(H₂O)]²⁻ + 3 H₂O", "known_error": "Against 76 potentials that were measured, or follow from measured constants, ωB97M-V's values with no outer waters were 0.47 V off on average (83% of their mean size), with a mean error of +0.43. The other methods' average misses were: PBE0-D3(BJ) 0.36, r²SCAN-D4 0.27, LC-ωPBE-D3(BJ) 0.44, CCSD(T) 0.29 (on 12). Between like-charged cases that differ only in the ion or the ligand, the 104 changes were off by 29% of their measured mean size, and 99% of the 83 of 0.2 V or more had the right sign. Within one oxidation state, the 46 changes were off by 18% of their measured mean size, and 100% of the 35 of 0.2 V or more had the right sign. The check of ωB97M-V, whose marks were 0.3 V, 50% and 85%, was missed. For the 2 with this case's charges, the mean error was −0.12. For the 4 with this ion, the mean error was +0.70. Too few have this ligand to give an error for those.", "standard potential against the hydrogen electrode, in V": {"ωB97M-V": 0.22, "PBE0-D3(BJ)": 0.09, "r²SCAN-D4": 0.01, "LC-ωPBE-D3(BJ)": -0.03}, "agreement": "The 4 methods differ in sign, and span 0.25, or 114% of ωB97M-V's value. They share the structures and the model of the water, whose errors aren't in that spread.", "in_another_continuum": {"ωB97M-V in C-PCM": 0.16}, "repeats": {"ωB97M-V": 0.221, "ωB97M-V/def2-QZVPPD": 0.188, "ωB97M-V by Psi4": 0.232}}], "free_energy's_parts_kJ_per_mol, with H₂ as the reductant": {"ωB97M-V energy in a vacuum": 2966.9, "ωB97M-V SMD solvation": -638.9, "the protons' cited hydration": -2225.1, "B3LYP-D4 nuclear motion, with spin and symmetry": -145.7, "total with no outer waters": -42.7, "ωB97M-V change to the model with outer waters": 45.2, "total with 12 outer waters": 2.5}, "species": [{"species": "[Sn(C₆H₆O₇)(OH)₂(H₂O)₂]", "spin": "singlet", "coordination_number": 6, "shape": "distorted octahedral", "opposite_each_other": ["H₂O and OH", "H₂O and carboxyl O (like atom 2) of C₆H₆O₇", "OH and alcohol O of C₆H₆O₇"], "bonds_to_the_centre": [{"donor": "alcohol O of C₆H₆O₇", "B3LYP-D4_lengths_Å": [2.048], "ωB97M-V_bond_orders": [0.5]}, {"donor": "carboxyl O (like atom 2) of C₆H₆O₇", "B3LYP-D4_lengths_Å": [2.111], "ωB97M-V_bond_orders": [0.42]}, {"donor": "OH", "B3LYP-D4_lengths_Å": [1.999, 2.015], "ωB97M-V_bond_orders": [0.66, 0.63]}, {"donor": "H₂O", "B3LYP-D4_lengths_Å": [2.216, 2.221], "ωB97M-V_bond_orders": [0.32, 0.31]}], "ωB97M-V_charges_e": {"Sn": 1.97, "C₆H₆O₇": -1.23, "OH, on average": -0.54, "H₂O, on average": 0.17}, "the_ligands'_movable_protons_are_on": {"carboxyl O (like atom 4)": 2}, "most_positive_proton": {"on": "O", "ωB97M-V_charge_e": 0.451, "B3LYP-D4_bond_length_Å": 0.975}, "ωB97M-V_levels_eV": {"highest filled": -10.057, "lowest empty": 0.23}, "ωB97M-V_dipole_D": 15.68, "ωB97M-V_SMD_solvation_energy_kJ_per_mol": -233.0, "B3LYP-D4_zero_point_energy_kJ_per_mol": 545.3, "symmetry_number": 0.5, "searched": {"relaxations by the learned potential": 308, "constitutions ranked by DFT": 32, "forms that DFT began to relax": 9}, "other_forms": [{"form": "[Sn(C₆H₅O₇)(OH)(H₂O)₂]", "spin": "singlet", "shape": "octahedral", "donors": {"alcohol O of C₆H₅O₇": 1, "carboxyl O (like atom 4) of C₆H₅O₇": 1, "carboxyl O (like atom 2) of C₆H₅O₇": 1, "H₂O": 2, "OH": 1}, "the_ligands'_movable_protons_are_on": {"carboxyl O (like atom 4)": 1}, "free_energy_above_it_with_no_outer_waters_kJ_per_mol": {"ωB97M-V": 0.0, "PBE0-D3(BJ)": -1.3, "r²SCAN-D4": 2.8, "LC-ωPBE-D3(BJ)": -4.9}}, {"form": "[Sn(C₆H₆O₇)(OH)₂(H₂O)]", "spin": "singlet", "shape": "octahedral", "donors": {"alcohol O of C₆H₆O₇": 1, "carboxyl O (like atom 4) of C₆H₆O₇": 1, "carboxyl O (like atom 2) of C₆H₆O₇": 1, "OH": 2, "H₂O": 1}, "the_ligands'_movable_protons_are_on": {"carboxyl O (like atom 4)": 2}, "free_energy_above_it_with_no_outer_waters_kJ_per_mol": {"ωB97M-V": 6.0, "PBE0-D3(BJ)": 11.5, "r²SCAN-D4": 13.8, "LC-ωPBE-D3(BJ)": 7.0}}], "B3LYP-D4_harmonic_wavenumbers_cm⁻¹": "37 53 57 67 85 96 104 116 130 136 155 161 170 191 196 199 225 234 243 244 255 284 319 329 345 359 381 401 431 486 529 546 547 570 573 592 603 626 656 688 706 748 758 798 854 871 899 911 923 935 948 954 981 1056 1096 1138 1181 1259 1274 1290 1310 1330 1359 1377 1406 1430 1469 1590 1612 1696 1728 1746 2950 3059 3072 3123 3155 3256 3689 3707 3769 3776 3780 3780", "B3LYP-D4_atoms_Å": "Sn 0.000 0.000 0.000; O -1.930 0.138 0.672; C -2.170 -0.447 1.942; C -2.166 0.665 3.029; C -3.025 1.878 2.716; O -3.596 2.520 3.583; O -3.084 2.254 1.446; C -3.527 -1.159 1.934; C -3.654 -2.343 1.013; O -4.853 -2.907 1.097; O -2.789 -2.786 0.271; C -1.025 -1.424 2.332; O 0.074 -1.317 1.648; O -1.165 -2.201 3.273; H -2.468 0.263 4.003; H -1.138 1.051 3.128; H -3.781 -1.507 2.946; H -4.315 -0.442 1.653; O 1.706 -0.486 -0.923; O -0.786 1.024 -1.808; O 0.568 1.711 0.900; O -0.720 -1.803 -1.069; H -2.598 1.559 0.894; H -4.907 -3.670 0.488; H 2.400 0.158 -0.711; H -1.593 1.552 -1.668; H -0.149 1.611 -2.254; H 1.459 1.978 0.622; H -0.955 -1.675 -2.003; H -1.525 -2.169 -0.609", "its_clusters_with_outer_waters": [{"hydrogen_bonds_given_to_the_outer_waters": 6, "hydrogen_bonds_taken_from_them": 5, "ωB97M-V_charge_on_them_e": 0.29, "B3LYP-D4_bonds_to_the_centre_Å": {"alcohol O of C₆H₆O₇": [2.063], "carboxyl O (like atom 2) of C₆H₆O₇": [2.118], "OH": [2.016, 2.031], "H₂O": [2.141, 2.157]}, "ωB97M-V_chemical_potential_less_that_with_no_outer_waters_kJ_per_mol": -37.1}], "the_first_cluster's_B3LYP-D4_atoms_Å": "Sn 0.000 0.000 0.000; O -1.914 0.228 0.734; C -2.197 -0.470 1.933; C -2.152 0.531 3.121; C -2.962 1.799 2.916; O -3.514 2.384 3.836; O -3.000 2.286 1.684; C -3.586 -1.129 1.850; C -3.687 -2.334 0.949; O -4.695 -3.121 1.236; O -2.913 -2.581 0.022; C -1.114 -1.548 2.220; O -0.038 -1.493 1.502; O -1.295 -2.376 3.111; H -2.473 0.054 4.055; H -1.109 0.865 3.252; H -3.930 -1.423 2.850; H -4.307 -0.383 1.476; O 1.661 -0.678 -0.919; O -0.460 1.580 -1.370; O 0.907 1.334 1.233; O -0.931 -1.448 -1.300; H -2.529 1.618 1.078; H -4.730 -3.930 0.604; H 2.429 -0.067 -0.830; H -1.214 1.488 -2.020; H 0.371 1.964 -1.840; H 0.494 2.217 1.148; H -1.055 -1.258 -2.288; H -1.770 -1.793 -0.900; O -2.426 -5.959 -1.307; H -1.708 -5.440 -0.861; H -2.368 -5.715 -2.244; O 1.400 5.035 -1.141; H 0.682 4.754 -0.529; H 1.014 5.744 -1.677; O 1.519 -0.193 -3.641; H 1.574 -0.427 -2.681; H 1.579 0.777 -3.641; O -0.641 -4.486 0.139; H 0.185 -4.077 -0.215; H -1.255 -3.743 0.272; O 3.507 1.701 1.662; H 2.520 1.573 1.561; H 3.616 2.615 1.965; O -1.108 -0.910 -3.837; H -0.166 -0.610 -3.902; H -1.634 -0.085 -3.784; O 1.675 2.589 -2.372; H 1.636 3.512 -2.019; H 2.425 2.161 -1.894; O 3.656 1.249 -0.984; H 3.765 1.491 -0.027; H 4.545 1.074 -1.328; O -4.831 -5.228 -0.255; H -3.959 -5.476 -0.664; H -5.439 -5.104 -1.000; O -0.471 3.762 0.454; H -1.266 3.978 0.966; H -0.765 3.121 -0.222; O -2.489 1.406 -3.082; H -3.342 1.238 -2.649; H -2.626 2.204 -3.619; O 1.768 -3.410 -0.764; H 1.778 -2.423 -0.836; H 1.991 -3.726 -1.653"}, {"species": "[Sn(C₆H₄O₇)(H₂O)]²⁻", "spin": "singlet", "coordination_number": 4, "shape": "distorted seesaw", "bonds_to_the_centre": [{"donor": "alcohol O of C₆H₄O₇", "B3LYP-D4_lengths_Å": [2.078], "ωB97M-V_bond_orders": [0.57]}, {"donor": "carboxyl O (like atom 2) of C₆H₄O₇", "B3LYP-D4_lengths_Å": [2.198], "ωB97M-V_bond_orders": [0.42]}, {"donor": "carboxyl O (like atom 4) of C₆H₄O₇", "B3LYP-D4_lengths_Å": [2.322], "ωB97M-V_bond_orders": [0.34]}, {"donor": "H₂O", "B3LYP-D4_lengths_Å": [2.71], "ωB97M-V_bond_orders": [0.16]}], "ωB97M-V_charges_e": {"Sn": 1.08, "C₆H₄O₇": -3.09, "H₂O": 0.01}, "most_positive_proton": {"on": "O", "ωB97M-V_charge_e": 0.407, "B3LYP-D4_bond_length_Å": 0.969}, "ωB97M-V_levels_eV": {"highest filled": -9.048, "lowest empty": 0.87}, "ωB97M-V_dipole_D": 15.36, "ωB97M-V_SMD_solvation_energy_kJ_per_mol": -779.5, "B3LYP-D4_zero_point_energy_kJ_per_mol": 338.0, "symmetry_number": 0.5, "searched": {"relaxations by the learned potential": 308, "constitutions ranked by DFT": 32, "forms that DFT began to relax": 9}, "other_forms": [{"form": "[Sn(C₆H₄O₇)]²⁻", "spin": "singlet", "shape": "trigonal pyramidal", "donors": {"alcohol O of C₆H₄O₇": 1, "carboxyl O (like atom 4) of C₆H₄O₇": 1, "carboxyl O (like atom 2) of C₆H₄O₇": 1}, "free_energy_above_it_with_no_outer_waters_kJ_per_mol": {"ωB97M-V": 13.6, "PBE0-D3(BJ)": 11.3, "r²SCAN-D4": 16.4, "LC-ωPBE-D3(BJ)": 9.7}}, {"form": "[Sn(C₆H₅O₇)(OH)]²⁻", "spin": "singlet", "shape": "seesaw", "donors": {"alcohol OH of C₆H₅O₇": 1, "carboxyl O (like atom 4) of C₆H₅O₇": 1, "carboxyl O (like atom 2) of C₆H₅O₇": 1, "OH": 1}, "the_ligands'_movable_protons_are_on": {"alcohol O, bound to the centre": 1}, "free_energy_above_it_with_no_outer_waters_kJ_per_mol": {"ωB97M-V": 25.2, "PBE0-D3(BJ)": 20.7, "r²SCAN-D4": 22.1, "LC-ωPBE-D3(BJ)": 23.1}}, {"form": "[Sn(C₆H₄O₇)(H₂O)]²⁻", "spin": "singlet", "shape": "trigonal pyramidal", "donors": {"alcohol O of C₆H₄O₇": 1, "carboxyl O (like atom 2) of C₆H₄O₇": 1, "H₂O": 1}, "free_energy_above_it_with_no_outer_waters_kJ_per_mol": {"ωB97M-V": 33.6, "PBE0-D3(BJ)": 28.3, "r²SCAN-D4": 30.0, "LC-ωPBE-D3(BJ)": 31.4}}], "B3LYP-D4_harmonic_wavenumbers_cm⁻¹": "33 38 66 82 102 113 128 155 190 196 223 242 260 267 300 304 310 375 416 446 518 528 546 612 617 691 704 724 751 822 846 907 919 941 950 1076 1085 1175 1202 1262 1304 1325 1363 1378 1394 1401 1428 1552 1579 1591 1635 3049 3058 3107 3111 3303 3812", "B3LYP-D4_atoms_Å": "Sn 0.000 0.000 0.000; O 0.736 1.736 0.873; C 2.025 2.060 0.404; C 1.905 2.909 -0.884; C 1.145 2.301 -2.067; O 1.224 2.895 -3.162; O 0.443 1.234 -1.916; C 2.758 2.858 1.485; C 2.938 2.141 2.829; O 2.866 0.875 2.872; O 3.189 2.867 3.829; C 2.847 0.787 0.031; O 2.172 -0.301 -0.150; O 4.069 0.862 -0.151; H 2.899 3.212 -1.248; H 1.372 3.838 -0.621; H 2.211 3.796 1.661; H 3.762 3.143 1.134; O 0.836 -0.870 2.427; H 1.552 -0.202 2.588; H 0.164 -0.688 3.101", "forms_compared_with_outer_waters": {"about": "Each is from its own search, and as DFT left it. Their free energies are by ωB97M-V and B3LYP-D4's vibrations, since the learned potential's were in doubt here.", "forms": [{"form": "[Sn(C₆H₄O₇)(H₂O)]²⁻", "spin": "singlet", "shape": "seesaw", "donors": {"alcohol O of C₆H₄O₇": 1, "carboxyl O (like atom 4) of C₆H₄O₇": 1, "carboxyl O (like atom 2) of C₆H₄O₇": 1, "H₂O": 1}, "free_energy_kJ_per_mol": 0}, {"form": "[Sn(C₆H₄O₇)]²⁻", "spin": "singlet", "shape": "trigonal pyramidal", "donors": {"alcohol O of C₆H₄O₇": 1, "carboxyl O (like atom 4) of C₆H₄O₇": 1, "carboxyl O (like atom 2) of C₆H₄O₇": 1}, "free_energy_kJ_per_mol": 33}, {"form": "[Sn(C₆H₅O₇)(OH)]²⁻", "spin": "singlet", "shape": "seesaw", "donors": {"alcohol OH of C₆H₅O₇": 1, "carboxyl O (like atom 4) of C₆H₅O₇": 1, "carboxyl O (like atom 2) of C₆H₅O₇": 1, "OH": 1}, "the_ligands'_movable_protons_are_on": {"alcohol O, bound to the centre": 1}, "free_energy_kJ_per_mol": 40}, {"form": "[Sn(C₆H₅O₇)(OH)(H₂O)]²⁻", "spin": "singlet", "shape": "square pyramidal", "donors": {"alcohol OH of C₆H₅O₇": 1, "carboxyl O (like atom 4) of C₆H₅O₇": 1, "carboxyl O (like atom 2) of C₆H₅O₇": 1, "OH": 1, "H₂O": 1}, "the_ligands'_movable_protons_are_on": {"alcohol O, bound to the centre": 1}, "free_energy_kJ_per_mol": 51}]}, "its_clusters_with_outer_waters": [{"hydrogen_bonds_given_to_the_outer_waters": 1, "hydrogen_bonds_taken_from_them": 10, "ωB97M-V_charge_on_them_e": -0.63, "B3LYP-D4_bonds_to_the_centre_Å": {"alcohol O of C₆H₄O₇": [2.092], "carboxyl O (like atom 2) of C₆H₄O₇": [2.212], "carboxyl O (like atom 4) of C₆H₄O₇": [2.363], "H₂O": [2.568]}, "ωB97M-V_chemical_potential_less_that_with_no_outer_waters_kJ_per_mol": -33.1}], "the_first_cluster's_B3LYP-D4_atoms_Å": "Sn 0.000 0.000 0.000; O 0.799 1.813 0.671; C 2.012 2.154 0.040; C 1.713 2.949 -1.252; C 0.806 2.281 -2.282; O 0.668 2.879 -3.383; O 0.212 1.183 -2.035; C 2.848 3.020 0.986; C 3.319 2.363 2.279; O 3.166 1.114 2.452; O 3.865 3.123 3.125; C 2.817 0.887 -0.371; O 2.162 -0.226 -0.409; O 4.009 0.971 -0.698; H 2.646 3.231 -1.763; H 1.220 3.891 -0.963; H 2.256 3.907 1.259; H 3.744 3.399 0.474; O 1.080 -0.685 2.227; H 1.842 -0.056 2.243; H 0.572 -0.458 3.041; O -0.106 2.574 3.092; H 0.279 2.306 2.216; H -0.051 1.773 3.653; O 2.877 0.109 5.016; H 3.231 -0.805 4.894; H 3.019 0.523 4.129; O 4.820 2.150 5.514; H 4.520 2.512 4.644; H 4.250 1.362 5.610; O 4.008 -2.336 4.315; H 4.514 -1.860 3.613; H 3.298 -2.782 3.804; O 1.576 4.440 4.257; H 0.951 3.791 3.852; H 2.448 4.130 3.944; O 3.723 -2.424 0.315; H 3.152 -2.851 0.989; H 3.169 -1.689 -0.032; O 5.549 3.109 -1.514; H 4.966 2.378 -1.204; H 5.875 2.811 -2.376; O -1.054 1.794 -5.206; H -1.404 0.980 -4.817; H -0.436 2.151 -4.518; O 2.079 -3.197 2.459; H 1.628 -2.317 2.391; H 1.374 -3.861 2.469; O 5.108 -0.888 2.207; H 4.504 -0.119 2.288; H 4.704 -1.430 1.489; O 0.195 0.231 4.651; H 1.138 0.144 4.952; H -0.355 -0.196 5.324; O 1.929 5.246 -3.922; H 1.528 5.540 -4.753; H 1.476 4.390 -3.716"}], "run_times": ["a search by a learned potential (OrbMol-v2, with a cheap continuum), with single points and forces by B3LYP-D4 in C-PCM water in PySCF, 2 runs (30 to 33 atoms): 1,238 to 1,281 s each on 16 vCPUs (AMD EPYC).", "relaxation of the likeliest forms by B3LYP-D4 in C-PCM water, in PySCF, 2 runs (21 to 33 atoms): 125 to 1,334 s each on 16 vCPUs (AMD EPYC).", "a search by a learned potential (OrbMol-v2, with a cheap continuum), with single points by B3LYP-D4 in C-PCM water in PySCF (3 atoms): 18 s on 8 vCPUs (AMD EPYC).", "relaxation of the likeliest forms by B3LYP-D4 in C-PCM water, in PySCF (3 atoms): 17 s on 4 vCPUs (AMD EPYC).", "vibrations by B3LYP-D4 in C-PCM water, in PySCF, 2 runs (2 to 3 atoms): 5 to 7 s each on 4 vCPUs (AMD EPYC).", "def2-TZVPD single points in PySCF, in four functionals in SMD water, and in ωB97M-V also in C-PCM and a vacuum, 4 runs (2 to 18 atoms): 5 to 914 s each on 4 vCPUs (AMD EPYC).", "def2-TZVPD single points in PySCF, in four functionals in SMD water, and in ωB97M-V also in C-PCM and a vacuum, 7 runs (21 to 30 atoms): 685 to 1,092 s each on 8 vCPUs (AMD EPYC, Intel Xeon).", "vibrations by B3LYP-D4 in C-PCM water, in PySCF (30 atoms): 784 s on 32 vCPUs (AMD EPYC).", "vibrations by B3LYP-D4 in C-PCM water, in PySCF, 6 runs (18 to 27 atoms): 491 to 1,829 s each on 16 vCPUs (AMD EPYC, Intel Xeon).", "a search of outer waters by a learned potential (OrbMol-v2, with a cheap continuum), 5 runs (54 to 66 atoms): 1,022 to 1,879 s each on 32 vCPUs (AMD EPYC).", "relaxation with outer waters by B3LYP-D4 in C-PCM water, in PySCF, 4 runs (57 to 66 atoms): 723 to 1,233 s each on 32 vCPUs (AMD EPYC).", "vibrations with outer waters by B3LYP-D4 in C-PCM water, in PySCF, 17 runs (54 to 66 atoms): 1,828 to 6,173 s each on 32 vCPUs (AMD EPYC, Intel Xeon).", "def2-TZVPD single points in PySCF, in three functionals in SMD water (66 atoms): 1,175 s on 60 vCPUs (Intel Xeon).", "relaxation of the likeliest forms by B3LYP-D4 in C-PCM water, in PySCF (24 atoms): 1,266 s on 8 vCPUs (AMD EPYC).", "a search for forms with more bound waters by a learned potential (OrbMol-v2, with a cheap continuum), with single points by B3LYP-D4 in C-PCM water in PySCF (24 atoms): 76 s on 8 vCPUs (AMD EPYC).", "relaxation with outer waters by B3LYP-D4 in C-PCM water, in PySCF (54 atoms): 2,336 s on 16 vCPUs (AMD EPYC).", "def2-TZVPD single points in PySCF, in three functionals in SMD water, 4 runs (54 to 60 atoms): 897 to 1,439 s each on 32 vCPUs (AMD EPYC, Intel Xeon).", "relaxation by B3LYP-D4 in C-PCM water, in PySCF (2 atoms): 17 s on 4 vCPUs (AMD EPYC).", "ωB97M-V/def2-QZVPPD single point in SMD water, in PySCF (30 atoms): 364 s on 32 vCPUs (AMD EPYC).", "ωB97M-V/def2-QZVPPD single point in SMD water, in PySCF (21 atoms): 293 s on 16 vCPUs (AMD EPYC).", "ωB97M-V/def2-QZVPPD single point in SMD water, in PySCF, 2 runs (2 to 3 atoms): 5 to 8 s each on 4 vCPUs (AMD EPYC)."]}